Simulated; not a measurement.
{"formula": "MgSiF6", "space_group": "R-3", "property": "dielectric response", "method": {"name": "r²SCAN perturbation theory, at 0 K", "program": "dft", "known_error": "In our tests against measurements, in r²SCAN, electronic permittivities of main-group and closed-shell compounds were typically 4% too high (65 crystals), and static ones under 20 were 4% off (85, mostly measured at room temperature)."}, "notes": ["The indices and the reflectance, at normal incidence, hold well below the gap and above the vibrations, and the polarisability is by Clausius and Mossotti's relation. A single permittivity is a mean over directions, and the single index and the reflectance follow from the mean electronic permittivity. The principal indices are listed lowest first, and the birefringence is their spread.", "Tensors have x along a and y in the plane of a and b, and a Born tensor is that of the atom at its site's listed position, with a row for each direction of the field.", "The listed frequencies are harmonic, at Γ and transverse, with each degenerate set given once. Stability away from Γ wasn't calculated.", "The remaining notes are on the crystal's structure and ground state.", "The gap of a halide in r²SCAN is typically 25 to 35% too narrow, by our tests."], "structure": {"cell": {"a": 4.945, "c": 12.714}, "sites": [["Mg", "3a", 0, 0, 0], ["Si", "3b", 0, 0, 0.5], ["F", "18f", 0.0287, 0.4235, 0.2434]], "relaxed_in": "r²SCAN", "starting_structure": "a calculated one, made by putting other elements into a structure from the Materials Project or the Crystallography Open Database and relaxing it with the learned potential PET-OMat"}, "values": {"static_permittivity": 4.36, "electronic_permittivity": 1.89, "ionic_permittivity": 2.47, "refractive_index": 1.37, "principal_refractive_indices": [1.374, 1.374, 1.375], "birefringence": 0.001, "reflectance_below_the_gap": 0.025, "electronic_polarisability_Å3_per_formula_unit": 4.9, "static_permittivity_tensor": [[4.29, 0, 0], [0, 4.29, 0], [0, 0, 4.5]], "electronic_permittivity_tensor": [[1.89, 0, 0], [0, 1.89, 0], [0, 0, 1.89]], "born_charges_e": [{"site": "Mg", "mean": 2.14, "tensor": [[2.13, -0.1, 0], [0.1, 2.13, 0], [0, 0, 2.17]]}, {"site": "Si", "mean": 3.54, "tensor": [[3.54, 0.11, 0], [-0.11, 3.54, 0], [0, 0, 3.55]]}, {"site": "F", "mean": -0.95, "tensor": [[-1.0, -0.24, 0.3], [-0.24, -0.89, 0.24], [0.3, 0.24, -0.95]]}], "infrared_active_frequencies_cm-1": [256, 263, 322, 336, 514, 521, 724, 728], "permittivity_that_each_adds": [0.12, 0.21, 0.99, 0.44, 0.0, 0.07, 0.42, 0.21], "other_optical_frequencies_cm-1": [108, 160, 399, 409, 507, 717], "highest_polar_longitudinal_frequency_cm-1": 863}, "ground_state": {"method": "r²SCAN", "program": "dft", "energy_above_hull_meV_per_atom": 0, "magnetic_order": "none"}, "notes_on_the_results": {"notes": ["Of the 2.47 that the ions add to the mean permittivity, 0.99 comes from the vibration at 322 cm⁻¹ (kinetic energy 62% Mg and 35% F), 0.44 from that at 336 cm⁻¹ (55% F and 43% Mg) and 0.42 from that at 724 cm⁻¹ (50% Si and 50% F). The lowest vibration that adds 0.1 or more is at 256 cm⁻¹ (94% F), and adds 0.12. The polar vibrations' mean frequency, weighted by what each adds and taken over inverse squares, is 353 cm⁻¹.", "The lowest optical vibration's kinetic energy is 100% F, and the highest one's 53% Si and 47% F.", "The structure's symmetry forbids piezoelectricity."]}, "run_times": {"this_property": ["r²SCAN DFPT Γ-point phonons, permittivity and Born charges with their ground state (8 atoms, 100 k-points, further k-points of its own for the field's response): 13 s on 16 vCPUs (AMD EPYC)."]}}